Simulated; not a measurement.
{"formula": "Cs3TeO4F", "space_group": "P-43m", "property": "spin–orbit splittings at the band edges", "method": {"name": "r²SCAN with spin–orbit coupling", "program": "dft", "known_error": "In our tests on 11 semiconductors with no atom heavier than tellurium, r²SCAN's split-off energies were typically 5% under the measured ones (in Carrier and Wei, arXiv:cond-mat/0403409), while its gaps are usually too narrow, and its spin splittings have had only one test against measurement (Sakano et al., arXiv:1205.3005)."}, "notes": ["The bands, and so the gap, were made self-consistent with spin–orbit coupling, with no atom moved.", "Coordinates of k are in the reciprocal axes of the conventional cell.", "The remaining notes are on the crystal's structure and ground state.", "The gap in r²SCAN+rVV10 is typically 20 to 30% too narrow, by our tests."], "structure": {"cell": {"a": 6.117}, "sites": [["Cs", "3c", 0, 0.5, 0.5], ["Te", "1a", 0, 0, 0], ["O", "4e", 0.1719, 0.1719, 0.1719], ["F", "1b", 0.5, 0.5, 0.5]], "relaxed_in": "r²SCAN+rVV10", "starting_structure": "a calculated one, made by putting other elements into a structure from the Materials Project or the Crystallography Open Database and relaxing it with the learned potential PET-OMat"}, "values": {"r²SCAN_gap_without_the_coupling_eV": 3.84, "r²SCAN_gap_with_the_coupling_eV": 3.81, "valence_top_at": "near k = (0.04, 0.04, 0)", "conduction_bottom_at": "Γ", "valence_spin_splitting_meV": 7, "conduction_spin_splitting_meV": 0, "conduction_spin_splitting_coefficient_α_eV_Å": "under 0.05"}, "ground_state": {"method": "r²SCAN+rVV10", "program": "dft", "energy_above_hull_meV_per_atom": 23, "magnetic_order": "none"}, "notes_on_the_results": {"notes": ["Without the coupling, neither edge is a threefold level that lies clear of the other bands, so no split-off energy is given.", "Spins at the valence edge: the band's two branches lie 6.5 meV apart. The edge lies 0.061 Å⁻¹ from Γ, where time reversal makes them meet, and 2.8 meV higher than the band there. At Γ the level is fourfold, or nearly, so no one linear coefficient describes it.", "Spins at the conduction edge: the band's two branches lie within 1 meV of each other. Near Γ they have no splitting that is linear in k, or one with a coefficient under 0.05 eV Å."]}, "run_times": {"this_property": ["r²SCAN single point, 2 runs (9 atoms): 5 s (54 k-points) and 7 s (256 k-points) on 4 vCPUs (AMD EPYC).", "r²SCAN single point with band energies, 2 runs (9 atoms, 54 k-points): 6 s (bands at 6 k-points) and 7 s (bands at 19 k-points) on 4 vCPUs (AMD EPYC).", "r²SCAN+SOC single point with band energies (9 atoms, 54 k-points, with a search for the band edges over many further k-points): 24 s on 16 vCPUs (Intel Xeon).", "Together these used 8.1 vCPU-minutes."]}}